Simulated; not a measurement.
{"property": "binding energies and charge levels of a defect pair", "host": "litharge-type SnO", "formula": "SnO", "space_group": "P4/nmm", "defect": "In on a site of Sn next to a vacancy of O", "symbol": "In_Sn–v_O", "method": "The defects' values and the gaps are calculated by DFT, and not measured. The main ones are the hybrid HSE06's, with r²SCAN's beside them where those were obtained. The program is the DFT code, a plane-wave PAW code, at 420 eV, with one mean-value k-point in each supercell. In every functional the cell is held at r²SCAN's lattice, and the host's sites and the distances between them are r²SCAN's. At each charge r²SCAN relaxed many starts in the small cell (sites, bonds made or broken, spins and random moves), and the best of those in the main cell. HSE06 then relaxed the best few at the charges that might be stable, with further starts where a carrier might settle on one atom. Charged cells have Kumagai and Oba's correction (Phys. Rev. B 89, 195205), by our own code, with the static permittivity. Band edges are the perfect crystal's in the same functional, a hybrid's from a coarse mesh plus r²SCAN's change to a fine one, and they aren't shifted to the measured gap. As a check of the size, r²SCAN's lowest structures were relaxed again in the large cell. There is no spin–orbit coupling, dispersion term or vibrational energy. Each run's spin is collinear and fixed. Open shells with no net spin were tried only on dangling bonds in a covalent crystal, or where some moments had turned over by themselves. Holes on separate anions were mostly tried only with parallel spins, so their net spin is undecided.", "known_error": "Against 60 measured levels of pairs, most of them in Si and none a deep one in an oxide, this method's HSE06 missed by 0.09 eV on average and by at most 0.42, so close levels or spins may be in the wrong order, and 14 of the 60 came out metastable or at or beyond a band's edge. Against 18 measured binding energies HSE06 missed by 0.21 eV on average and by at most 0.74, nearly always binding too strongly. Other functionals' values weren't checked against measurements. Levels in wide-gap oxides and nitrides are probably less sure, since they move with the share of exact exchange. The large cell moved about 95% of r²SCAN's levels and bindings by 0.09 eV or less, though it tends to move a layered host's further. Searching 61 defects again, with three times the random moves, found a lower state in HSE06 for 5 of them, by 0.2 to 0.5 eV, and at 7 of 183 stable charges.", "definitions": "The two parts are nearest neighbours of their kinds of site, and an interstitial lies beside its partner or on an atom beside it. A binding energy is the separate parts' energy less the pair's, so it's positive where they attract. At a fixed charge the parts share it in the cheapest way that their counted states allow, which may leave a hole (h⁺) or an electron (e⁻) to the crystal. At a given Fermi level each has its own stable charge, and electrons come and go at that level. A neutral defect is the lowest of its neutral state and its charged ones with their carriers given to the crystal, at the band's edge or self-trapped. Each charge has the lowest sites, shape and spin that were found for it, so a level may join states on unlike sites. Levels are thermodynamic. Stable charges, structures and unlabelled values are HSE06's. A level at or just beyond an edge is of a localised state, and may lie inside the real gap, above all where HSE06's is too narrow. Another functional's values are for the same charges, from its own valence band, and may lie outside its own gap. They're left out where no such state was obtained in it, or its lowest isn't counted. A state isn't counted if a carrier has over 30% of its weight spread on the far half of the atoms, so shallow, hydrogen-like levels are missing, and such a donor or acceptor shows as charged across the gap. Nor is one in which the host breaks down at an extreme charge, by joining its anions with more holes than the parts bring or by further atoms leaving their sites, though most that have a milder charge's shape do count, as do most pairs with v_O at +2. Such states weren't searched in full. A state's energy is its cell's less the perfect cell's, with its electrons exchanged at the valence band's top and no reservoir for its atoms. Its nearest atoms are in Å from its middle. An atom's moment is the spin in its share of the cell, which can be a neighbour's dangling bond's. A small v is a vacancy.", "notes_with_values_in_HSE06_unless_they_name_another_method": ["Some of these results are doubtful; see the notes after them."], "band_gap_eV": {"HSE06": 0.61, "r2SCAN": 0.37}, "binding_energies": {"at_fixed_charge": [{"reaction": "In_Sn(-1) + v_O(+2) → In_Sn–v_O(+1)", "binding_eV": {"HSE06": 0.59, "r2SCAN": 0.59, "r2SCAN_in_the_large_cell": 0.55}}, {"reaction": "In_Sn(-1) + v_O(0) → In_Sn–v_O(-1)", "binding_eV": {"HSE06": 0.09, "r2SCAN": 0.08, "r2SCAN_in_the_large_cell": 0.08}}], "by_fermi_level_in_HSE06": [{"fermi_level": "the valence band's top", "reaction": "In_Sn(-1) + v_O(+2) → In_Sn–v_O(+1)", "binding_eV": {"HSE06": 0.59}}, {"fermi_level": "mid-gap", "reaction": "In_Sn(-1) + v_O(0) → In_Sn–v_O(+1) + 2 e⁻", "binding_eV": {"HSE06": 0.53}}, {"fermi_level": "the conduction band's bottom", "reaction": "In_Sn(-1) + v_O(0) → In_Sn–v_O(-1)", "binding_eV": {"HSE06": 0.09}}], "between_neutral_defects_in_HSE06": {"binding_eV": {"HSE06": 0.57}, "with_their_carriers_in_the_crystal": ["In_Sn(-1)"]}}, "stable_charges_in_HSE06": [1, -1], "charge_transition_levels": [{"transition": "(+1/-1)", "above_valence_band_eV": {"HSE06": 0.53, "r2SCAN": 0.3, "r2SCAN_in_the_large_cell": 0.3}, "below_conduction_band_in_HSE06_eV": 0.09}], "levels_of_metastable_charges_between": [{"transition": "(+1/0)", "above_valence_band_eV": {"HSE06": 0.57, "r2SCAN": 0.32, "r2SCAN_in_the_large_cell": 0.33}, "below_conduction_band_in_HSE06_eV": 0.04}, {"transition": "(0/-1)", "above_valence_band_eV": {"HSE06": 0.48, "r2SCAN": 0.28, "r2SCAN_in_the_large_cell": 0.27}, "below_conduction_band_in_HSE06_eV": 0.13}], "parts_alone": {"In_Sn": {"stable_charges_in_HSE06": [-1], "charge_transition_levels": []}, "v_O": {"stable_charges_in_HSE06": [2, 0], "charge_transition_levels": [{"transition": "(+2/0)", "above_valence_band_eV": {"HSE06": 0.28, "r2SCAN": 0.05, "r2SCAN_in_the_large_cell": 0.06}, "below_conduction_band_in_HSE06_eV": 0.34}], "levels_of_metastable_charges_between": [{"transition": "(+2/+1)", "above_valence_band_eV": {"HSE06": 0.35, "r2SCAN": 0.09, "r2SCAN_in_the_large_cell": 0.12}, "below_conduction_band_in_HSE06_eV": 0.26}, {"transition": "(+1/0)", "above_valence_band_eV": {"HSE06": 0.2, "r2SCAN": 0.0, "r2SCAN_in_the_large_cell": 0.01}, "below_conduction_band_in_HSE06_eV": 0.41}]}}, "states": [{"method": "HSE06", "charge": 1, "stable_for_fermi_levels_eV": [0.0, 0.53], "net_spin_μB": 0, "structure": "One In lies on a 4-fold site of Sn, with 3 O at 2.28 to 2.42 Å. A 4-fold site of O is empty, 2.37 Å from the In.", "energy_eV": {"HSE06": 994.657}, "of_which_Kumagai_Oba_correction_eV": 0.02, "nearest_atoms": ["In -0.97 -0.01 -0.68", "O -2.84 -0.01 0.62", "Sn 2.93 0.03 -0.58", "O 2.63 -1.67 0.67", "O -0.77 1.88 0.72", "O 2.61 1.75 0.68", "O -0.81 -1.95 0.75", "Sn 0.93 2.14 1.96", "Sn 0.95 -2.13 1.95"]}, {"method": "HSE06", "charge": 0, "stable_for_fermi_levels_eV": null, "net_spin_μB": 1, "structure": "One In lies on a 4-fold site of Sn, with 3 O at 2.35 to 2.38 Å. A 4-fold site of O is empty, 2.29 Å from the In. Its largest moments, in μB, are 0.17 on Sn, 0.16 on Sn, 0.15 on Sn and 0.10 on In.", "energy_eV": {"HSE06": 995.23}, "of_which_Kumagai_Oba_correction_eV": 0}, {"method": "HSE06", "charge": -1, "stable_for_fermi_levels_eV": [0.53, 0.61], "net_spin_μB": 0, "structure": "One In lies on a 4-fold site of Sn, with 3 O at 2.36 to 2.39 Å. A 4-fold site of O is empty, 2.34 Å from the In.", "energy_eV": {"HSE06": 995.712}, "of_which_Kumagai_Oba_correction_eV": 0.137, "nearest_atoms": ["In 0.96 0.00 -0.67", "Sn -2.73 0.01 -0.40", "Sn -0.95 -1.81 1.80", "Sn -0.96 1.81 1.80", "O 0.93 -1.91 0.71", "O 0.93 1.92 0.71", "O 2.94 0.00 0.67", "O -2.90 -1.95 0.67", "O -2.91 1.97 0.67"]}], "search": {"charges_tried": [-3, -2, -1, 0, 1, 2, 3], "r2SCAN_relaxations_in_the_small_cell": 282, "r2SCAN_relaxations_in_the_main_cell": 17, "HSE06_relaxations": 4}, "host_crystal": {"lattice": "relaxed in r²SCAN", "primitive_cell_Å": ["3.8076 0.0000 0.0000", "0.0000 3.8076 0.0000", "0.0000 0.0000 4.9395"], "atoms_Å": ["Sn 0.9519 0.9519 1.1471", "Sn 2.8557 2.8557 3.7924", "O 2.8557 0.9519 0.0000", "O 0.9519 2.8557 0.0000"], "static_permittivity_in_r2SCAN_xx_yy_zz": [20.8, 20.8, 11.6], "supercells": {"small": {"atoms": 72, "nearest_image_Å": 11.3}, "main": {"atoms": 120, "nearest_image_Å": 13, "matrix": [[-1, -2, 2], [2, 1, 2], [-2, 3, 0]], "k_point": [0.23, -0.23, -0.25]}, "large": {"atoms": 240, "nearest_image_Å": 17}}}, "notes_on_the_results": {"notes_with_values_in_HSE06_unless_they_name_another_method": ["In_Sn(+1) has a state whose carrier is too diffuse for this cell (34% of it is on the far half of the atoms), which isn't counted. As the cell gives it, it would be stable by up to 0.19 eV, so a level near that band may be missing.", "In_Sn(0) has a state whose carrier is too diffuse for this cell (34% of it is on the far half of the atoms), which isn't counted. As the cell gives it, it would be stable by up to 0.16 eV, so a level near that band may be missing."]}, "run_times": ["search of many r²SCAN relaxations, four at a time, in the small cell, 12 runs (71 to 72 atoms): 612 to 1,457 s each on 16 vCPUs (AMD EPYC).", "r²SCAN relaxation, in the main cell, 18 runs: 53 to 221 s each on 8 vCPUs (AMD EPYC, Intel Xeon).", "HSE06 band edges, in the primitive cell (4 atoms): 7 s on 32 vCPUs (AMD EPYC).", "r²SCAN band edges, in the primitive cell, 2 runs (4 atoms): 6 to 8 s each on 32 vCPUs (AMD EPYC).", "HSE06 relaxation, in the main cell, 5 runs: 6 to 10 s each on one H100.", "r²SCAN relaxation, in the large cell, 4 runs: 5 to 8 s each on one H100."]}